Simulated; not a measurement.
{"series": "insertion in a surface bond, as the face changes (reaction: GaH(g) + H* → GaH₂*; crystal: AlN; cover of the other sites: H)", "what_changes": "the face", "about": "These values are gathered from the members' own records, and the series may have further members that aren't given here. A pair of members is compared in the methods that have both. The methods disagree on it if two put it in opposite orders, each by more than any stated margin, and it's otherwise too close to tell if one is within that margin. Signs are counted likewise. A percentage is null where the mean size is within the margin. Agreement between methods doesn't show that they're right.", "quantities": [{"quantity": "the adsorption energy, in eV", "methods_and_checks": ["Plane-wave PAW DFT on slabs in the DFT code, with no zero-point terms. A learned potential proposed the structures, r²SCAN+rVV10 converged them, and any other method is a single point on those. This sort of step hasn't been checked against measurements. Where 17 of our saddles' energies from the gas were set against experiments, mostly for small molecules on silicon and metals, r²SCAN+rVV10 was off by 0.38 eV on average (70% of their mean size), and too low in 16. On the same structures the error was 0.30 eV (55%) in rev-vdW-DF2, 0.28 eV (51%) in RPBE. RPBE has no dispersion term, so can put a state that dispersion binds, as it does a large adsorbed molecule, far too high. The methods' agreement is therefore also counted without it."], "members": [{"member": "(000-1), at a surface N atom, with one top atom in four uncovered", "r²SCAN+rVV10": -1.57, "HSE06-D3(BJ)": -1.63, "rev-vdW-DF2": -1.34, "RPBE": -0.81, "ωB97M-V": -1.41}, {"member": "(0001), at a surface Al atom, with one top atom in four uncovered", "r²SCAN+rVV10": -2.95, "HSE06-D3(BJ)": -2.97, "rev-vdW-DF2": -2.52, "RPBE": -2.11, "ωB97M-V": -2.61}], "agreement": {"margin": 0.03, "all methods but RPBE": {"on_each_member's_sign": {"agree": 2, "disagree": 0}, "on_each_pair's_order": {"agree": 1, "disagree": 0}}, "all methods": {"on_each_member's_sign": {"agree": 2, "disagree": 0}, "on_each_pair's_order": {"agree": 1, "disagree": 0}}, "HSE06-D3(BJ) against r²SCAN+rVV10": {"on_each_member's_sign": {"agree": 2, "disagree": 0}, "on_each_pair's_order": {"agree": 1, "disagree": 0}, "mean_difference": -0.04, "mean_absolute_difference_as_percent_of_the_mean_size": 1.8, "mean_absolute_difference_in_changes_between_members_as_percent_of_their_mean_size": 2.9}, "rev-vdW-DF2 against r²SCAN+rVV10": {"on_each_member's_sign": {"agree": 2, "disagree": 0}, "on_each_pair's_order": {"agree": 1, "disagree": 0}, "mean_difference": 0.33, "mean_absolute_difference_as_percent_of_the_mean_size": 14.6, "mean_absolute_difference_in_changes_between_members_as_percent_of_their_mean_size": 14.5}, "ωB97M-V against r²SCAN+rVV10": {"on_each_member's_sign": {"agree": 2, "disagree": 0}, "on_each_pair's_order": {"agree": 1, "disagree": 0}, "mean_difference": 0.25, "mean_absolute_difference_as_percent_of_the_mean_size": 11.1, "mean_absolute_difference_in_changes_between_members_as_percent_of_their_mean_size": 13.0}, "RPBE against r²SCAN+rVV10": {"on_each_member's_sign": {"agree": 2, "disagree": 0}, "on_each_pair's_order": {"agree": 1, "disagree": 0}, "mean_difference": 0.8, "mean_absolute_difference_as_percent_of_the_mean_size": 35.4, "mean_absolute_difference_in_changes_between_members_as_percent_of_their_mean_size": 5.8}}}, {"quantity": "the reaction energy, in eV", "methods_and_checks": ["Plane-wave PAW DFT on slabs in the DFT code, with no zero-point terms. A learned potential proposed the structures, r²SCAN+rVV10 converged them, and any other method is a single point on those. This sort of step hasn't been checked against measurements. Where 17 of our saddles' energies from the gas were set against experiments, mostly for small molecules on silicon and metals, r²SCAN+rVV10 was off by 0.38 eV on average (70% of their mean size), and too low in 16. On the same structures the error was 0.30 eV (55%) in rev-vdW-DF2, 0.28 eV (51%) in RPBE. RPBE has no dispersion term, so can put a state that dispersion binds, as it does a large adsorbed molecule, far too high. The methods' agreement is therefore also counted without it."], "members": [{"member": "(000-1), at a surface N atom, with one top atom in four uncovered", "r²SCAN+rVV10": -1.82, "HSE06-D3(BJ)": -1.8, "rev-vdW-DF2": -1.4, "RPBE": -0.92, "ωB97M-V": -1.56}, {"member": "(0001), at a surface Al atom, with one top atom in four uncovered", "r²SCAN+rVV10": -2.95, "HSE06-D3(BJ)": -2.96, "rev-vdW-DF2": -2.51, "RPBE": -2.1, "ωB97M-V": -2.6}], "agreement": {"margin": 0.03, "all methods but RPBE": {"on_each_member's_sign": {"agree": 2, "disagree": 0}, "on_each_pair's_order": {"agree": 1, "disagree": 0}}, "all methods": {"on_each_member's_sign": {"agree": 2, "disagree": 0}, "on_each_pair's_order": {"agree": 1, "disagree": 0}}, "HSE06-D3(BJ) against r²SCAN+rVV10": {"on_each_member's_sign": {"agree": 2, "disagree": 0}, "on_each_pair's_order": {"agree": 1, "disagree": 0}, "mean_difference": 0.005, "mean_absolute_difference_as_percent_of_the_mean_size": 0.6, "mean_absolute_difference_in_changes_between_members_as_percent_of_their_mean_size": 2.7}, "rev-vdW-DF2 against r²SCAN+rVV10": {"on_each_member's_sign": {"agree": 2, "disagree": 0}, "on_each_pair's_order": {"agree": 1, "disagree": 0}, "mean_difference": 0.43, "mean_absolute_difference_as_percent_of_the_mean_size": 18.0, "mean_absolute_difference_in_changes_between_members_as_percent_of_their_mean_size": 1.8}, "ωB97M-V against r²SCAN+rVV10": {"on_each_member's_sign": {"agree": 2, "disagree": 0}, "on_each_pair's_order": {"agree": 1, "disagree": 0}, "mean_difference": 0.305, "mean_absolute_difference_as_percent_of_the_mean_size": 12.8, "mean_absolute_difference_in_changes_between_members_as_percent_of_their_mean_size": 8.0}, "RPBE against r²SCAN+rVV10": {"on_each_member's_sign": {"agree": 2, "disagree": 0}, "on_each_pair's_order": {"agree": 1, "disagree": 0}, "mean_difference": 0.875, "mean_absolute_difference_as_percent_of_the_mean_size": 36.7, "mean_absolute_difference_in_changes_between_members_as_percent_of_their_mean_size": 4.4}}}]}